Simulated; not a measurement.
{"formula": "Ag4HgGe2S7", "space_group": "Cc", "property": "Seebeck coefficient against doping and temperature", "of": {"carriers": "electrons"}, "method": {"name": "Boltzmann equation at a constant relaxation time, on HSE06's bands with spin–orbit coupling, as our own script fitted them to its levels and r²SCAN's", "program": "The DFT code and BoltzTraP2 26.3.1", "known_error": "In our tests on 16 doped crystals with gaps under 1 eV in r²SCAN, it missed 66 measured coefficients by 20 μV/K in the median, and nine in ten by under 70. Our checks add no k-points between the lines that a note describes, so a value can occasionally be off by several times what they show, above all where many bands cross near an edge, as in a supercell."}, "notes": ["Each mass is that of one parabolic band with as many electrons and the same conductivity or Seebeck coefficient.", "The values without an axis are for grains of all orientations side by side. In so low a symmetry the axes are the conductivity's principal ones, which are found anew at each doping and temperature.", "While one sign of carrier conducts, the coefficient depends on how the relaxation time changes with energy, and not on its length. The second set of values has scattering in proportion to the density of states, which in doped crystals missed measurements by more, nearly always falling short, and sometimes had the wrong sign.", "The highest power factor is sought among the dopings of 10¹⁷ to 10²¹ per cm³ that give the coefficient the carriers' own sign, and leave the Fermi level within 0.5 eV of the gap.", "Doping only moves the Fermi level in the static crystal's bands, which is crude at 10²¹ per cm³. Phonon drag and polarons are left out, and whether the crystal can be so doped or so heated isn't calculated.", "The remaining notes are on the crystal's structure and ground state.", "r²SCAN puts Cu's and Ag's filled d levels too high, so such a compound's gap is typically 0.6 to 1.1 eV too narrow, and can close."], "caution": "Some of these results are doubtful; see the notes after them.", "structure": {"cell": {"a": 17.621, "b": 6.818, "c": 10.585, "beta": 92.79}, "sites": [["Ag", "4a", 0, 0.1067, 0], ["Ag", "4a", 0.0644, 0.2815, 0.3645], ["Ag", "4a", 0.2144, 0.3136, 0.0716], ["Ag", "4a", 0.2775, 0.1711, 0.4555], ["Hg", "4a", 0.4293, 0.1648, 0.186], ["Ge", "4a", 0.1385, 0.179, 0.7119], ["Ge", "4a", 0.3487, 0.3291, 0.7844], ["S", "4a", 0.0495, 0.3299, 0.8215], ["S", "4a", 0.1074, 0.1254, 0.1683], ["S", "4a", 0.1638, 0.3384, 0.5404], ["S", "4a", 0.2439, 0.1703, 0.8556], ["S", "4a", 0.3147, 0.3594, 0.2522], ["S", "4a", 0.3902, 0.1855, 0.6122], ["S", "4a", 0.4342, 0.2882, 0.9418]], "relaxed_in": "r²SCAN", "starting_structure": "a calculated one from the Materials Project"}, "values": {"net_doping_per_cm3": [1e+18, 1e+19, 1e+20, 1e+21], "seebeck_coefficient_microvolt_per_K": {"300 K": [-285, -115, -31, null], "600 K": [-377, -190, -62, null], "900 K": [-433, -242, -90, null]}, "seebeck_coefficient_with_scattering_by_density_of_states_microvolt_per_K": {"300 K": [-237, -76, -8, null], "600 K": [-322, -138, -19, null], "900 K": [-372, -182, -34, null]}, "seebeck_coefficient_by_axis_microvolt_per_K": {"best conducting": {"300 K": [-285, -115, -31, null], "600 K": [-377, -191, -63, null], "900 K": [-434, -243, -92, null]}, "second": {"300 K": [-285, -115, -31, null], "600 K": [-376, -190, -61, null], "900 K": [-433, -241, -89, null]}, "third": {"300 K": [-286, -116, -31, null], "600 K": [-377, -190, -61, null], "900 K": [-432, -241, -89, null]}}, "conductivity_over_relaxation_time_1e18_per_ohm_m_s": {"300 K": [0.14, 1.3, 9.6, null], "600 K": [0.13, 1.2, 9.3, null], "900 K": [0.12, 1.1, 8.8, null]}, "conductivity_over_relaxation_time_by_axis_1e18_per_ohm_m_s": {"best conducting": {"300 K": [0.16, 1.5, 12, null], "600 K": [0.15, 1.4, 11, null], "900 K": [0.14, 1.3, 11, null]}, "second": {"300 K": [0.12, 1.2, 8.7, null], "600 K": [0.11, 1.1, 8.4, null], "900 K": [0.1, 1.0, 8.0, null]}, "third": {"300 K": [0.12, 1.2, 8.6, null], "600 K": [0.11, 1.1, 8.4, null], "900 K": [0.1, 1.0, 7.9, null]}}, "undoped_seebeck_coefficient_microvolt_per_K": {"900 K": -804}, "undoped_seebeck_coefficient_with_scattering_by_density_of_states_microvolt_per_K": {"900 K": -875}, "undoped_seebeck_coefficient_by_axis_microvolt_per_K": {"best conducting": {"900 K": -847}, "second": {"900 K": -774}, "third": {"900 K": -780}}, "undoped_conductivity_over_relaxation_time_1e18_per_ohm_m_s": {"900 K": 0.00034}, "undoped_conductivity_over_relaxation_time_by_axis_1e18_per_ohm_m_s": {"best conducting": {"900 K": 0.0004}, "second": {"900 K": 0.00031}, "third": {"900 K": 0.00031}}, "undoped_carriers_of_each_sign_per_cm3": {"900 K": 2800000000000000.0}, "fermi_level_above_the_conduction_band_bottom_eV": {"300 K": [-0.02, 0.08, 0.33, null], "600 K": [-0.09, 0.05, 0.32, null], "900 K": [-0.2, 0.0, 0.3, null]}, "conductivity_mass_in_electron_masses": {"300 K": [0.2, 0.22, 0.29, null], "600 K": [0.22, 0.23, 0.3, null], "900 K": [0.24, 0.25, 0.32, null]}, "seebeck_mass_in_electron_masses": {"300 K": [0.19, 0.2, 0.22, null], "600 K": [0.2, 0.2, 0.23, null], "900 K": [0.21, 0.21, 0.23, null]}, "highest_power_factor_over_relaxation_time_1e10_W_per_m_K2_s": {"300 K": 1.8, "600 K": 4.7, "900 K": 8.2}, "doping_at_that_power_factor_per_cm3": {"300 K": 8e+18, "600 K": 2e+19, "900 K": 4e+19}, "seebeck_coefficient_at_that_power_factor_microvolt_per_K": {"300 K": -132, "600 K": -137, "900 K": -144}, "gap_of_these_bands_eV": 1.62}, "ground_state": {"method": "r²SCAN", "program": "dft", "energy_above_hull_meV_per_atom": 3, "magnetic_order": "none"}, "notes_on_the_results": {"notes": ["The bands are r²SCAN's, corrected by a fit to HSE06's own levels at 34 k-points. Near the edges the fit misses a point that is left out of it by about 3 meV, on average.", "The bands have a gap of 1.62 eV.", "Within 0.3 eV of their bottom, the conduction bands have minima at Γ (one valley).", "The sums count the calculated bands' states within 1.2 eV of the band edges, with BoltzTraP2's limit on the Fermi function's argument (fd._FD_XMAX) set to 60. For the second set, our script finds the mean squared velocity at each energy in bins of 0.005 meV, on up to eight randomly shifted k-meshes.", "BoltzTraP2 interpolated the bands from 306 k-points that symmetry leaves distinct, and misses further points near the edges by about 2 meV. The crystal's lattice planes lie up to 10.6 Å apart, so each k-point near a band edge was put on a line of 12 across the zone, at right angles to those planes. As a check, the sums were repeated with lines of half as many, and with a Fourier series that is smoother from one line to the next, each time with other random shifts. That changes the given tables of Seebeck coefficients and conductivities by 4% or less, with a coefficient's size taken as at least 86 μV/K and at most 500.", "The undoped values hang on the gap, and the coefficient above all on the assumption that electrons and holes have the same relaxation time. At 900 K they hold only for a perfect crystal, since a real one's defects can outnumber so few carriers. At 300 and 600 K so few carriers cross the gap that they aren't given.", "A null Seebeck coefficient at one doping is where the Fermi level would lie over 0.5 eV beyond the gap, which wasn't calculated."]}, "run_times": {"this_property": ["r²SCAN+SOC single point with band energies, 8 runs (28 atoms, 30 k-points): from 53 s (bands at 5 k-points) to 2.9 min (bands at 45 k-points) on 16 vCPUs (AMD EPYC), summing to 12 min.", "Gaussian-process model of a hybrid's correction to the bands, 3 runs: 1 to 2 s each on 4 vCPUs (AMD EPYC), summing to 4 s.", "HSE06+SOC single point with band energies, 5 runs (28 atoms, 9 k-points, bands at 6 k-points, light settings): 5.3 to 6.6 min each on 32 vCPUs (AMD EPYC), summing to 29 min.", "r²SCAN+SOC single point with band energies, 5 runs (28 atoms, 30 k-points): from 2.9 min to 9.2 min (both of those: bands at 44 k-points) on 16 vCPUs (Intel Xeon), summing to 26 min.", "BoltzTraP2, band interpolation and Boltzmann transport, 3 runs (28 atoms): from 16 s to 16 s (both of those: 30 bands, 306 irreducible k-points) on 4 vCPUs (AMD EPYC), summing to 48 s.", "BoltzTraP2, band interpolation and search for valleys (28 atoms, 30 bands, 95 irreducible k-points): 3 s on 4 vCPUs (AMD EPYC).", "Together these used 26 vCPU-hours."]}}